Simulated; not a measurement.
{"formula": "C19H14Cl2O2", "space_group": "P-1", "property": "electric field gradients and quadrupole couplings", "method": {"name": "r²SCAN+rVV10", "program": "dft", "known_error": "In our tests on 74 crystals, 83 quadrupole couplings of various elements lay typically 10% from the measured ones, and within 25% four times in five, though small ones can be far off."}, "notes": ["The gradients are for atoms at rest. Vzz is the tensor's principal value of largest size. A coupling is the size of eQVzz/h, for the isotope's tabulated quadrupole moment Q (Stone, IAEA, INDC(NDS)-0833, 2021). A site's number counts its element's sites in the structure's order.", "Our tests had no ²H. Where water or a CH₃, NH₃ or NH₄ group turns, a measured coupling is an average, and can be far smaller.", "The remaining notes are on the crystal's structure and ground state.", "In a crystal of molecules, the gap in r²SCAN+rVV10 was typically 35 to 45% narrower than by G₀W₀ in our tests."], "caution": "Some of these results are doubtful; see the notes after them.", "values": {"sites": {"C1": {"Vzz_1e21_V_per_m2": 2.01, "asymmetry": 0.18}, "C2": {"Vzz_1e21_V_per_m2": 2.52, "asymmetry": 0.15}, "C3": {"Vzz_1e21_V_per_m2": -3.43, "asymmetry": 0.36}, "C4": {"Vzz_1e21_V_per_m2": 3.92, "asymmetry": 0.49}, "C5": {"Vzz_1e21_V_per_m2": -2.44, "asymmetry": 0.08}, "C6": {"Vzz_1e21_V_per_m2": 3.44, "asymmetry": 0.96}, "C7": {"Vzz_1e21_V_per_m2": -2.54, "asymmetry": 0.48}, "C8": {"Vzz_1e21_V_per_m2": 2.26, "asymmetry": 0.12}, "C9": {"Vzz_1e21_V_per_m2": 2.41, "asymmetry": 0.15}, "C10": {"Vzz_1e21_V_per_m2": 3.39, "asymmetry": 0.96}, "C11": {"Vzz_1e21_V_per_m2": 1.94, "asymmetry": 0.48}, "C12": {"Vzz_1e21_V_per_m2": -2.33, "asymmetry": 0.51}, "C13": {"Vzz_1e21_V_per_m2": 2.06, "asymmetry": 0.38}, "C14": {"Vzz_1e21_V_per_m2": 2.09, "asymmetry": 0.2}, "C15": {"Vzz_1e21_V_per_m2": 2.42, "asymmetry": 0.15}, "C16": {"Vzz_1e21_V_per_m2": -3.39, "asymmetry": 0.38}, "C17": {"Vzz_1e21_V_per_m2": -1.22, "asymmetry": 0.61}, "C18": {"Vzz_1e21_V_per_m2": 4.0, "asymmetry": 0.59}, "C19": {"Vzz_1e21_V_per_m2": -2.5, "asymmetry": 0.18}, "H1": {"Vzz_1e21_V_per_m2": 2.89, "asymmetry": 0.07, "isotope": "2H", "quadrupole_coupling_size_MHz": 0.2, "highest_NQR_line_MHz": 0.153}, "H2": {"Vzz_1e21_V_per_m2": 2.88, "asymmetry": 0.1, "isotope": "2H", "quadrupole_coupling_size_MHz": 0.199, "highest_NQR_line_MHz": 0.154}, "H3": {"Vzz_1e21_V_per_m2": 2.63, "asymmetry": 0.06, "isotope": "2H", "quadrupole_coupling_size_MHz": 0.181, "highest_NQR_line_MHz": 0.139}, "H4": {"Vzz_1e21_V_per_m2": 2.94, "asymmetry": 0.07, "isotope": "2H", "quadrupole_coupling_size_MHz": 0.203, "highest_NQR_line_MHz": 0.156}, "H5": {"Vzz_1e21_V_per_m2": 2.89, "asymmetry": 0.06, "isotope": "2H", "quadrupole_coupling_size_MHz": 0.2, "highest_NQR_line_MHz": 0.153}, "H6": {"Vzz_1e21_V_per_m2": 3.17, "asymmetry": 0.02, "isotope": "2H", "quadrupole_coupling_size_MHz": 0.219, "highest_NQR_line_MHz": 0.165}, "H7": {"Vzz_1e21_V_per_m2": 2.6, "asymmetry": 0.07, "isotope": "2H", "quadrupole_coupling_size_MHz": 0.179, "highest_NQR_line_MHz": 0.138}, "H8": {"Vzz_1e21_V_per_m2": 3.18, "asymmetry": 0.02, "isotope": "2H", "quadrupole_coupling_size_MHz": 0.22, "highest_NQR_line_MHz": 0.166}, "H9": {"Vzz_1e21_V_per_m2": 2.63, "asymmetry": 0.08, "isotope": "2H", "quadrupole_coupling_size_MHz": 0.182, "highest_NQR_line_MHz": 0.14}, "H10": {"Vzz_1e21_V_per_m2": 2.64, "asymmetry": 0.06, "isotope": "2H", "quadrupole_coupling_size_MHz": 0.182, "highest_NQR_line_MHz": 0.139}, "H11": {"Vzz_1e21_V_per_m2": 2.87, "asymmetry": 0.1, "isotope": "2H", "quadrupole_coupling_size_MHz": 0.198, "highest_NQR_line_MHz": 0.153}, "H12": {"Vzz_1e21_V_per_m2": 2.73, "asymmetry": 0.03, "isotope": "2H", "quadrupole_coupling_size_MHz": 0.189, "highest_NQR_line_MHz": 0.143}, "H13": {"Vzz_1e21_V_per_m2": 2.77, "asymmetry": 0.03, "isotope": "2H", "quadrupole_coupling_size_MHz": 0.191, "highest_NQR_line_MHz": 0.145}, "H14": {"Vzz_1e21_V_per_m2": 2.86, "asymmetry": 0.08, "isotope": "2H", "quadrupole_coupling_size_MHz": 0.198, "highest_NQR_line_MHz": 0.152}, "O1": {"Vzz_1e21_V_per_m2": 17.8, "asymmetry": 0.72, "isotope": "17O", "quadrupole_coupling_size_MHz": 11.0, "highest_NQR_line_MHz": 3.05}, "O2": {"Vzz_1e21_V_per_m2": 17.8, "asymmetry": 0.72, "isotope": "17O", "quadrupole_coupling_size_MHz": 11.0, "highest_NQR_line_MHz": 3.05}, "Cl1": {"Vzz_1e21_V_per_m2": 34.5, "asymmetry": 0.09, "Vzz_axis": "towards a neighbouring C", "isotope": "35Cl", "quadrupole_coupling_size_MHz": 68.2, "highest_NQR_line_MHz": 34.1}, "Cl2": {"Vzz_1e21_V_per_m2": 34.6, "asymmetry": 0.08, "Vzz_axis": "towards a neighbouring C", "isotope": "35Cl", "quadrupole_coupling_size_MHz": 68.4, "highest_NQR_line_MHz": 34.2}}}, "structure": {"cell": {"a": 8.306, "b": 9.639, "c": 11.099, "alpha": 86.39, "beta": 71.69, "gamma": 65.38}, "sites": [["C", "2i", 0.0042, 0.1378, 0.1086], ["C", "2i", 0.079, 0.0078, 0.1701], ["C", "2i", 0.1057, 0.1536, 0.9865], ["C", "2i", 0.1322, 0.6001, 0.018], ["C", "2i", 0.1607, 0.478, 0.1029], ["C", "2i", 0.1554, 0.1334, 0.5391], ["C", "2i", 0.1787, 0.3755, 0.1724], ["C", "2i", 0.2102, 0.1585, 0.6385], ["C", "2i", 0.2194, 0.9875, 0.4841], ["C", "2i", 0.2532, 0.8946, 0.1076], ["C", "2i", 0.2834, 0.0395, 0.9234], ["C", "2i", 0.3178, 0.5178, 0.6848], ["C", "2i", 0.3301, 0.0365, 0.6863], ["C", "2i", 0.3394, 0.8641, 0.5306], ["C", "2i", 0.3554, 0.9095, 0.9855], ["C", "2i", 0.3935, 0.8882, 0.6314], ["C", "2i", 0.3936, 0.0622, 0.7929], ["C", "2i", 0.4179, 0.3793, 0.3708], ["C", "2i", 0.4394, 0.5624, 0.6576], ["H", "2i", 0.0005, 0.9952, 0.2651], ["H", "2i", 0.1325, 0.7747, 0.842], ["H", "2i", 0.1327, 0.5594, 0.928], ["H", "2i", 0.1558, 0.2731, 0.6818], ["H", "2i", 0.1768, 0.9685, 0.4062], ["H", "2i", 0.1947, 0.2854, 0.2347], ["H", "2i", 0.2436, 0.6397, -0.0028], ["H", "2i", 0.207, 0.4818, 0.7116], ["H", "2i", 0.3102, 0.4474, 0.3284], ["H", "2i", 0.3513, 0.3858, 0.4739], ["H", "2i", 0.3876, 0.7506, 0.4871], ["H", "2i", 0.3837, 0.1788, 0.7923], ["H", "2i", 0.4594, 0.0153, 0.2254], ["H", "2i", 0.4924, 0.8201, 0.9392], ["O", "2i", 0.0451, 0.2782, 0.9202], ["O", "2i", 0.4896, 0.2264, 0.3169], ["Cl", "2i", 0.0009, 0.2889, 0.4839], ["Cl", "2i", 0.3472, 0.7305, 0.1841]], "relaxed_in": "r²SCAN+rVV10", "starting_structure": "a measured one from the Crystallography Open Database"}, "ground_state": {"method": "r²SCAN+rVV10", "program": "dft", "energy_above_hull_meV_per_atom": 346, "magnetic_order": "none"}, "notes_on_the_results": {"notes": ["By Löwdin's projections, Cl1's p orbital along the axis of Vzz holds 1.29 electrons, and the two across it 1.94 each on average; Cl2's p orbital along the axis of Vzz holds 1.28 electrons, and the two across it 1.94 each on average. These counts move charge from anions to cations, so they compare only between sites with like neighbours, and to about 0.03 electron. In our tests such counts followed large changes of a gradient, but not always those of about 10%.", "Where the asymmetry is near 1, Vzz's sign and axis say little."]}, "run_times": {"this_property": ["r²SCAN+rVV10 single point with electric field gradients (74 atoms, 60 k-points): 57 s on 16 vCPUs (Intel Xeon).", "r²SCAN+rVV10 single point (74 atoms, 60 k-points): 94 s on 16 vCPUs (Intel Xeon).", "Together these used 40 vCPU-minutes."]}}